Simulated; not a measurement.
{"formula": "SrCa4Au5", "space_group": "P4/mmm", "property": "plasma frequency and Fermi velocity", "method": {"name": "r²SCAN", "program": "The DFT code and BoltzTraP2 26.3.1", "known_error": "In our tests on 28 metals, its plasma frequencies missed the measured ones by 13% in the median and were mostly too high, most of all in the magnets Fe and FeSn, at 1.7 and 2.6 times the measured."}, "notes": ["BoltzTraP2 interpolated the bands from 3672 irreducible k-points. The sums over the Fermi surface are at 300 K, without spin–orbit coupling. The plasma frequency is Drude's, unscreened. All electrons are taken to have one mean free path λ, which isn't calculated. Correlations that make electrons heavier are left out."], "structure": {"cell": {"a": 3.659, "c": 18.087}, "sites": [["Sr", "1a", 0, 0, 0], ["Ca", "2g", 0, 0, 0.2065], ["Ca", "2g", 0, 0, 0.4021], ["Au", "1d", 0.5, 0.5, 0.5], ["Au", "2h", 0.5, 0.5, 0.1125], ["Au", "2h", 0.5, 0.5, 0.3037]], "relaxed_in": "r²SCAN", "starting_structure": "a calculated one from the Alexandria database"}, "values": {"plasma_frequency_eV": 5.93, "rms_fermi_velocity_1e5_m_per_s": 7.08, "resistivity_times_mean_free_path_1e-16_ohm_m2": 11.1, "lowest_plasma_frequency_eV": 5.81, "highest_plasma_frequency_eV": 5.99, "resistivity_times_mean_free_path_along_best_axis_1e-16_ohm_m2": 10.7, "resistivity_times_mean_free_path_along_worst_axis_1e-16_ohm_m2": 11.9}, "ground_state": {"method": "r²SCAN", "program": "dft", "energy_above_hull_meV_per_atom": 46, "magnetic_order": "none"}, "notes_on_the_results": {"notes": ["The plasma frequency is 5.99 eV in the ab plane and 5.81 along c, with a root mean square of 5.93. On their own k-mesh, these sums have 0.65 states per eV and atom at the Fermi level.", "The resistivity times λ is 10.7 × 10⁻¹⁶ Ω m² in the ab plane and 11.9 along c, with a harmonic mean of 11.1."]}, "run_times": {"this_property": ["r²SCAN single point with band energies (10 atoms, 256 k-points, bands at 45 k-points): 28 s on 4 vCPUs (AMD EPYC).", "r²SCAN single point with band energies, 14 runs (10 atoms, 256 k-points): from 12 s (bands at 240 k-points) to 32 s (bands at 918 k-points) on 16 vCPUs, summing to 4.9 min.", "BoltzTraP2, band interpolation and Boltzmann transport, 5 runs (10 atoms): from 22 s (10 bands, 45 irreducible k-points) to 37 s (12 bands, 1,368 irreducible k-points) on 4 vCPUs (AMD EPYC), summing to 2.3 min.", "BoltzTraP2, band interpolation and Boltzmann transport (10 atoms, 12 bands, 3,672 irreducible k-points): 78 s on 32 vCPUs (AMD EPYC).", "Together these used 2.2 vCPU-hours."]}}